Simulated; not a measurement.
{"formula": "GaO", "space_group": "P4_12_12", "property": "dielectric response", "method": {"name": "r²SCAN perturbation theory, at 0 K", "program": "dft", "known_error": "In our tests against measurements, in r²SCAN, electronic permittivities of main-group and closed-shell compounds were typically 4% too high (65 crystals), and static ones under 20 were 4% off (85, mostly measured at room temperature)."}, "notes": ["The indices and the reflectance, at normal incidence, hold well below the gap and above the vibrations, and the polarisability is by Clausius and Mossotti's relation. A single permittivity is a mean over directions, and the single index and the reflectance follow from the mean electronic permittivity. The principal indices are listed lowest first, and the birefringence is their spread.", "Tensors have x along a and y in the plane of a and b, and a Born tensor is that of the atom at its site's listed position, with a row for each direction of the field.", "The listed frequencies are harmonic, at Γ and transverse, with each degenerate set given once. Stability away from Γ wasn't calculated.", "The static permittivity is for a cell that keeps its shape, so it leaves out any part from a piezoelectric strain.", "The remaining notes are on the crystal's structure and ground state.", "The crystal lies 61 meV per atom above another structure of this formula, one from our own calculations in space group Pbca.", "The gap in r²SCAN is typically 20 to 30% too narrow, by our tests."], "values": {"static_permittivity": 6.88, "electronic_permittivity": 3.76, "ionic_permittivity": 3.12, "refractive_index": 1.94, "principal_refractive_indices": [1.897, 1.897, 2.018], "birefringence": 0.121, "reflectance_below_the_gap": 0.102, "electronic_polarisability_Å3_per_formula_unit": 3.67, "static_permittivity_tensor": [[6.74, 0, 0], [0, 6.74, 0], [0, 0, 7.16]], "electronic_permittivity_tensor": [[3.6, 0, 0], [0, 3.6, 0], [0, 0, 4.07]], "born_charges_e": [{"site": "Ga", "mean": 2.22, "tensor": [[1.9, 0.31, 0.11], [0.27, 2.3, 0.17], [-0.16, 0.19, 2.48]]}, {"site": "O", "mean": -2.22, "tensor": [[-2.33, 1.07, 0.23], [0.94, -1.86, -0.01], [0.11, 0.03, -2.48]]}], "infrared_active_frequencies_cm-1": [84, 104, 168, 179, 224, 243, 250, 267, 320, 323, 481, 506, 567, 620, 663, 774], "permittivity_that_each_adds": [0.01, 0.21, 0.05, 0.14, 0.0, 0.34, 0.18, 0.07, 0.0, 0.11, 0.95, 0.0, 0.66, 0.06, 0.34, 0.0], "other_optical_frequencies_cm-1": [55, 110, 122, 130, 151, 155, 224, 241, 246, 305, 358, 360, 481, 516, 518, 653, 733, 815], "highest_polar_longitudinal_frequency_cm-1": 774}, "structure": {"cell": {"a": 5.351, "c": 8.961}, "sites": [["Ga", "8b", 0.0532, 0.1641, 0.1523], ["O", "8b", 0.0587, 0.7375, 0.4604]], "relaxed_in": "r²SCAN", "starting_structure": "a calculated one from the Alexandria database"}, "ground_state": {"method": "r²SCAN", "program": "dft", "energy_above_hull_meV_per_atom": 61, "magnetic_order": "none"}, "notes_on_the_results": {"notes": ["Of the 3.12 that the ions add to the mean permittivity, 0.95 comes from the vibration at 481 cm⁻¹ (kinetic energy 82% O and 18% Ga), 0.66 from that at 567 cm⁻¹ (84% O and 16% Ga) and 0.34 from that at 663 cm⁻¹ (88% O and 12% Ga). The lowest vibration that adds 0.1 or more is at 104 cm⁻¹ (54% O and 46% Ga), and adds 0.21. The polar vibrations' mean frequency, weighted by what each adds and taken over inverse squares, is 268 cm⁻¹.", "The lowest optical vibration's kinetic energy is 65% Ga and 35% O, and the highest one's 95% O."]}, "run_times": {"this_property": ["r²SCAN DFPT Γ-point phonons, permittivity and Born charges with their ground state (16 atoms, 36 k-points, further k-points of its own for the field's response): 52 s on 16 vCPUs (AMD EPYC)."]}}